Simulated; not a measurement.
{"formula": "Ag5Au6Bi", "space_group": "Immm", "property": "optical response and colour of a metal", "method": {"name": "r²SCAN", "program": "dft", "known_error": "In our tests on 21 metals, its reflectance near 633 nm missed the measured one by 4 percentage points in the median, but by 19 to 28 in copper, TiN and AuAl₂, and in an earlier test by 38 in VN."}, "notes": ["The spectrum is that of independent particles, without local fields or spin–orbit coupling. The free electrons' damping isn't calculated, but taken as 0.1 eV. The transitions between bands are smeared by 0.1 eV, and their lifetimes, which would smooth peaks and dips, are left out.", "A reflectance is a flat surface's at normal incidence, and the colour is that of its mirror reflection in daylight. They and ε are means over polarisations. The film is free-standing and has that mean ε, and the sunlight is AM1.5G. The sphere is far smaller than the wavelength, and a value for a range is a mean over photon energy.", "r²SCAN puts the filled d bands of Ag and Au too high, so any transitions from them begin too low, in a true metal by some tenths of an eV.", "The lowest plasmon is taken as the first energy at which ε₁ rises through zero with an ε₂ under 2, or under 5 if that zero is sharp."], "structure": {"cell": {"a": 4.148, "b": 8.402, "c": 12.667}, "sites": [["Ag", "2a", 0, 0, 0], ["Ag", "4i", 0, 0, 0.3251], ["Ag", "4j", 0.5, 0, 0.1665], ["Au", "4h", 0, 0.2648, 0.5], ["Au", "8l", 0, 0.2441, 0.1698], ["Bi", "2d", 0.5, 0, 0.5]], "relaxed_in": "r²SCAN", "starting_structure": "a calculated one from the Alexandria database"}, "values": {"unscreened_plasma_energy_of_free_electrons_eV": 5.41, "least_unscreened_plasma_energy_over_polarisations_eV": 5.3, "polarisation_of_plasmon_and_onset": "none, as they are those of the mean ε", "lowest_plasmon_eV": null, "interband_onset_eV": null, "reflectance_percent": {"450 nm": 57, "550 nm": 71, "633 nm": 77, "650 nm": 77}, "permittivity_at_633_nm": {"ε1": -17, "ε2": 13}, "interband_ε2": {"0.5 eV": 125, "0.75 eV": 91, "1 eV": 55, "1.25 eV": 34, "1.5 eV": 22, "2 eV": 12, "3 eV": 8.2, "5 eV": 4.5}, "plasmonic_quality_−ε1/ε2_at_633_nm": 1.3, "colour_CIELAB": {"L*": 88, "a*": -1, "b*": 11, "C*": 11}, "sunlight_absorbed_by_an_opaque_piece_percent": 24, "daylight_through_a_10_nm_film_percent": 32, "width_of_hyperbolic_range_eV": 0.0, "absorption_of_a_small_sphere_in_water_um2_per_um3": {"400 to 700 nm": 22, "700 to 1350 nm": 2.5}, "mean_interband_ε2_from_800_to_2500_nm": 60}, "ground_state": {"method": "r²SCAN", "program": "dft", "energy_above_hull_meV_per_atom": 52, "magnetic_order": "none"}, "notes_on_the_results": {"notes": ["The free electrons' plasma energy is 5.41 eV (5.6 along a, 5.4 along b and 5.3 along c). The mean ε₁ first rises through zero at 7.51 eV, but with an ε₂ of 3.0 that is too damped to count as a plasmon. With such a loss a zero counts only if its width is under a fifth of its energy, and this one's width is more than that energy. The mean ε has no plasmon up to 22 eV.", "The mean ε₂ of the transitions between bands is already over 1 at 0.3 eV, the lowest energy that is looked at, so no onset is given.", "At 633 nm, depending on the polarisation, it reflects 75% along a, 77% along b and 78% along c, a contrast of 2 points by the unrounded values.", "The absorption of a small sphere of it in water has no strong, clear peak between 0.5 and 5 eV, but rises to 91 μm² per μm³ by 5 eV. The sphere's plasmon needs ε₁ near −3.5 and a small ε₂.", "From 7.40 eV to 7.56 eV, ε₁ is negative for one polarisation and positive for another. But to count as hyperbolic it has to be larger in size than ε₂ in both, and no such range is 0.05 eV wide. Within that stretch it comes nearest at 7.52 eV, where ε is −0.04 + 3.0i along a, 0.01 + 3.0i along b and 0.03 + 3.0i along c."]}, "run_times": {"this_property": ["r²SCAN single point with independent-particle optics (12 atoms, 288 k-points, 72-point k-mesh for the optics, 179 bands, k·p interpolation between the k-points): 99 s on 4 vCPUs (AMD EPYC)."]}}